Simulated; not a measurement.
{"formula": "LiW6CCl18", "space_group": "P1", "property": "electric field gradients and quadrupole couplings", "method": {"name": "r²SCAN+U (U = 3 eV on W)", "program": "dft", "known_error": "In our tests on 74 crystals, none a known magnet or with a U, 83 quadrupole couplings lay typically 10% from the measured ones, but small ones can be far off, and in four salts with nearly degenerate d orbitals Fe's Mössbauer splittings were mostly 1.6 to 3 times too large."}, "notes": ["The gradients are for atoms at rest. Vzz is the tensor's principal value of largest size. A coupling is the size of eQVzz/h, for the isotope's tabulated quadrupole moment Q (Stone, IAEA, INDC(NDS)-0833, 2021). A site's number counts its element's sites in the structure's order.", "Spin–orbit coupling is left out, which can move the gradients at and beside W. In our tests it moved some heavy elements' by next to nothing, and Bi's in Bi₂Se₃ by over half.", "The gradients are those of the magnetic state, whose order, uneven filling of the orbitals or slight distortion can give a site a gradient or an asymmetry that the structure's symmetry forbids. Where it makes a site's atoms differ, the largest is given. An NQR line leaves out the hyperfine field of that order, which would split it.", "The remaining notes are on the crystal's structure and ground state.", "A non-collinear magnetic order, of which none was calculated, may be lower.", "The gap in r²SCAN+U may be too narrow, but a U on Mo or W can also open a gap in a crystal that is really a metal.", "The magnetic orders were compared without spin–orbit coupling, which is strong on W, and can change which is lowest.", "r²SCAN+U can choose the wrong magnetic order, or give one to a crystal that really has none.", "With a U, an order of the d orbitals can distort a crystal far more than it really does."], "caution": "Some of these results are doubtful; see the notes after them.", "values": {"sites": {"Li1": {"Vzz_1e21_V_per_m2": -0.037, "asymmetry": 0.92, "isotope": "7Li", "quadrupole_coupling_size_MHz": 0.035, "highest_NQR_line_MHz": 0.02}, "Li2": {"Vzz_1e21_V_per_m2": -0.031, "asymmetry": 0.44, "isotope": "7Li", "quadrupole_coupling_size_MHz": 0.03, "highest_NQR_line_MHz": 0.015}, "W1": {"Vzz_1e21_V_per_m2": 8.6, "asymmetry": 0.67}, "W2": {"Vzz_1e21_V_per_m2": 12.5, "asymmetry": 0.58}, "W3": {"Vzz_1e21_V_per_m2": 11.9, "asymmetry": 0.72}, "W4": {"Vzz_1e21_V_per_m2": -7.78, "asymmetry": 0.9}, "W5": {"Vzz_1e21_V_per_m2": 7.44, "asymmetry": 0.97}, "W6": {"Vzz_1e21_V_per_m2": 11.8, "asymmetry": 0.7}, "W7": {"Vzz_1e21_V_per_m2": -15.2, "asymmetry": 0.86}, "W8": {"Vzz_1e21_V_per_m2": -14.8, "asymmetry": 0.89}, "W9": {"Vzz_1e21_V_per_m2": 13.0, "asymmetry": 0.63}, "W10": {"Vzz_1e21_V_per_m2": 8.25, "asymmetry": 0.76}, "W11": {"Vzz_1e21_V_per_m2": -14.5, "asymmetry": 0.86}, "W12": {"Vzz_1e21_V_per_m2": -15.4, "asymmetry": 0.93}, "C1": {"Vzz_1e21_V_per_m2": -1.34, "asymmetry": 0.73}, "C2": {"Vzz_1e21_V_per_m2": -1.35, "asymmetry": 0.73}, "Cl1": {"Vzz_1e21_V_per_m2": 14.5, "asymmetry": 0.08, "Vzz_axis": "towards a neighbouring W", "isotope": "35Cl", "quadrupole_coupling_size_MHz": 28.6, "highest_NQR_line_MHz": 14.3}, "Cl2": {"Vzz_1e21_V_per_m2": 14.5, "asymmetry": 0.26, "Vzz_axis": "towards a neighbouring W", "isotope": "35Cl", "quadrupole_coupling_size_MHz": 28.7, "highest_NQR_line_MHz": 14.5}, "Cl3": {"Vzz_1e21_V_per_m2": -15.2, "asymmetry": 0.33, "Vzz_axis": "at 87° to its shortest bond (to W)", "isotope": "35Cl", "quadrupole_coupling_size_MHz": 30.0, "highest_NQR_line_MHz": 15.3}, "Cl4": {"Vzz_1e21_V_per_m2": -15.9, "asymmetry": 0.3, "Vzz_axis": "at 89° to its shortest bond (to W)", "isotope": "35Cl", "quadrupole_coupling_size_MHz": 31.5, "highest_NQR_line_MHz": 16.0}, "Cl5": {"Vzz_1e21_V_per_m2": -14.1, "asymmetry": 0.35, "Vzz_axis": "at 90° to its shortest bond (to W)", "isotope": "35Cl", "quadrupole_coupling_size_MHz": 27.9, "highest_NQR_line_MHz": 14.2}, "Cl6": {"Vzz_1e21_V_per_m2": -14.1, "asymmetry": 0.35, "Vzz_axis": "at 90° to its shortest bond (to W)", "isotope": "35Cl", "quadrupole_coupling_size_MHz": 27.9, "highest_NQR_line_MHz": 14.3}, "Cl7": {"Vzz_1e21_V_per_m2": -15.0, "asymmetry": 0.35, "Vzz_axis": "at 88° to its shortest bond (to W)", "isotope": "35Cl", "quadrupole_coupling_size_MHz": 29.7, "highest_NQR_line_MHz": 15.1}, "Cl8": {"Vzz_1e21_V_per_m2": 15.4, "asymmetry": 0.09, "Vzz_axis": "towards a neighbouring W", "isotope": "35Cl", "quadrupole_coupling_size_MHz": 30.4, "highest_NQR_line_MHz": 15.2}, "Cl9": {"Vzz_1e21_V_per_m2": 14.5, "asymmetry": 0.06, "Vzz_axis": "towards a neighbouring W", "isotope": "35Cl", "quadrupole_coupling_size_MHz": 28.7, "highest_NQR_line_MHz": 14.4}, "Cl10": {"Vzz_1e21_V_per_m2": 14.6, "asymmetry": 0.07, "Vzz_axis": "towards a neighbouring W", "isotope": "35Cl", "quadrupole_coupling_size_MHz": 28.9, "highest_NQR_line_MHz": 14.5}, "Cl11": {"Vzz_1e21_V_per_m2": 15.5, "asymmetry": 0.1, "Vzz_axis": "towards a neighbouring W", "isotope": "35Cl", "quadrupole_coupling_size_MHz": 30.6, "highest_NQR_line_MHz": 15.3}, "Cl12": {"Vzz_1e21_V_per_m2": -15.2, "asymmetry": 0.32, "Vzz_axis": "at 87° to its shortest bond (to W)", "isotope": "35Cl", "quadrupole_coupling_size_MHz": 30.1, "highest_NQR_line_MHz": 15.3}, "Cl13": {"Vzz_1e21_V_per_m2": -14.8, "asymmetry": 0.21, "Vzz_axis": "at 90° to its shortest bond (to W)", "isotope": "35Cl", "quadrupole_coupling_size_MHz": 29.3, "highest_NQR_line_MHz": 14.8}, "Cl14": {"Vzz_1e21_V_per_m2": -14.5, "asymmetry": 0.32, "Vzz_axis": "at 90° to its shortest bond (to W)", "isotope": "35Cl", "quadrupole_coupling_size_MHz": 28.7, "highest_NQR_line_MHz": 14.6}, "Cl15": {"Vzz_1e21_V_per_m2": -15.1, "asymmetry": 0.37, "Vzz_axis": "at 89° to its shortest bond (to W)", "isotope": "35Cl", "quadrupole_coupling_size_MHz": 29.8, "highest_NQR_line_MHz": 15.3}, "Cl16": {"Vzz_1e21_V_per_m2": -15.1, "asymmetry": 0.37, "Vzz_axis": "at 89° to its shortest bond (to W)", "isotope": "35Cl", "quadrupole_coupling_size_MHz": 29.9, "highest_NQR_line_MHz": 15.3}, "Cl17": {"Vzz_1e21_V_per_m2": -14.1, "asymmetry": 0.34, "Vzz_axis": "at 90° to its shortest bond (to W)", "isotope": "35Cl", "quadrupole_coupling_size_MHz": 27.9, "highest_NQR_line_MHz": 14.2}, "Cl18": {"Vzz_1e21_V_per_m2": -14.1, "asymmetry": 0.36, "Vzz_axis": "at 90° to its shortest bond (to W)", "isotope": "35Cl", "quadrupole_coupling_size_MHz": 27.9, "highest_NQR_line_MHz": 14.3}, "Cl19": {"Vzz_1e21_V_per_m2": -14.8, "asymmetry": 0.21, "Vzz_axis": "at 90° to its shortest bond (to W)", "isotope": "35Cl", "quadrupole_coupling_size_MHz": 29.3, "highest_NQR_line_MHz": 14.8}, "Cl20": {"Vzz_1e21_V_per_m2": -14.5, "asymmetry": 0.33, "Vzz_axis": "at 90° to its shortest bond (to W)", "isotope": "35Cl", "quadrupole_coupling_size_MHz": 28.6, "highest_NQR_line_MHz": 14.6}, "Cl21": {"Vzz_1e21_V_per_m2": -15.1, "asymmetry": 0.35, "Vzz_axis": "at 88° to its shortest bond (to W)", "isotope": "35Cl", "quadrupole_coupling_size_MHz": 29.8, "highest_NQR_line_MHz": 15.2}, "Cl22": {"Vzz_1e21_V_per_m2": -15.9, "asymmetry": 0.3, "Vzz_axis": "at 89° to its shortest bond (to W)", "isotope": "35Cl", "quadrupole_coupling_size_MHz": 31.4, "highest_NQR_line_MHz": 15.9}, "Cl23": {"Vzz_1e21_V_per_m2": -14.5, "asymmetry": 0.34, "Vzz_axis": "at 90° to its shortest bond (to W)", "isotope": "35Cl", "quadrupole_coupling_size_MHz": 28.6, "highest_NQR_line_MHz": 14.6}, "Cl24": {"Vzz_1e21_V_per_m2": -14.8, "asymmetry": 0.22, "Vzz_axis": "at 90° to its shortest bond (to W)", "isotope": "35Cl", "quadrupole_coupling_size_MHz": 29.3, "highest_NQR_line_MHz": 14.8}, "Cl25": {"Vzz_1e21_V_per_m2": -15.9, "asymmetry": 0.27, "Vzz_axis": "at 88° to its shortest bond (to W)", "isotope": "35Cl", "quadrupole_coupling_size_MHz": 31.5, "highest_NQR_line_MHz": 15.9}, "Cl26": {"Vzz_1e21_V_per_m2": 14.6, "asymmetry": 0.28, "Vzz_axis": "towards a neighbouring W", "isotope": "35Cl", "quadrupole_coupling_size_MHz": 28.9, "highest_NQR_line_MHz": 14.6}, "Cl27": {"Vzz_1e21_V_per_m2": 15.3, "asymmetry": 0.2, "Vzz_axis": "towards a neighbouring W", "isotope": "35Cl", "quadrupole_coupling_size_MHz": 30.3, "highest_NQR_line_MHz": 15.2}, "Cl28": {"Vzz_1e21_V_per_m2": 14.5, "asymmetry": 0.24, "Vzz_axis": "towards a neighbouring W", "isotope": "35Cl", "quadrupole_coupling_size_MHz": 28.6, "highest_NQR_line_MHz": 14.4}, "Cl29": {"Vzz_1e21_V_per_m2": 14.4, "asymmetry": 0.1, "Vzz_axis": "towards a neighbouring W", "isotope": "35Cl", "quadrupole_coupling_size_MHz": 28.5, "highest_NQR_line_MHz": 14.3}, "Cl30": {"Vzz_1e21_V_per_m2": -15.9, "asymmetry": 0.27, "Vzz_axis": "at 88° to its shortest bond (to W)", "isotope": "35Cl", "quadrupole_coupling_size_MHz": 31.4, "highest_NQR_line_MHz": 15.9}, "Cl31": {"Vzz_1e21_V_per_m2": -14.8, "asymmetry": 0.21, "Vzz_axis": "at 90° to its shortest bond (to W)", "isotope": "35Cl", "quadrupole_coupling_size_MHz": 29.3, "highest_NQR_line_MHz": 14.8}, "Cl32": {"Vzz_1e21_V_per_m2": -14.5, "asymmetry": 0.31, "Vzz_axis": "at 90° to its shortest bond (to W)", "isotope": "35Cl", "quadrupole_coupling_size_MHz": 28.7, "highest_NQR_line_MHz": 14.6}, "Cl33": {"Vzz_1e21_V_per_m2": -15.1, "asymmetry": 0.35, "Vzz_axis": "at 88° to its shortest bond (to W)", "isotope": "35Cl", "quadrupole_coupling_size_MHz": 29.9, "highest_NQR_line_MHz": 15.2}, "Cl34": {"Vzz_1e21_V_per_m2": -15.0, "asymmetry": 0.34, "Vzz_axis": "at 88° to its shortest bond (to W)", "isotope": "35Cl", "quadrupole_coupling_size_MHz": 29.7, "highest_NQR_line_MHz": 15.1}, "Cl35": {"Vzz_1e21_V_per_m2": 15.3, "asymmetry": 0.21, "Vzz_axis": "towards a neighbouring W", "isotope": "35Cl", "quadrupole_coupling_size_MHz": 30.2, "highest_NQR_line_MHz": 15.2}, "Cl36": {"Vzz_1e21_V_per_m2": 14.6, "asymmetry": 0.27, "Vzz_axis": "towards a neighbouring W", "isotope": "35Cl", "quadrupole_coupling_size_MHz": 28.9, "highest_NQR_line_MHz": 14.6}}}, "structure": {"cell": {"a": 9.241, "b": 9.25, "c": 17.337, "alpha": 90.3, "beta": 90.19, "gamma": 119.74}, "sites": [["Li", "1a", 0, 0, 0], ["Li", "1a", 0.005, 0.9955, 0.5002], ["W", "1a", 0.1595, 0.4339, 0.8352], ["W", "1a", 0.1592, 0.4412, 0.6676], ["W", "1a", 0.2774, 0.8051, 0.8332], ["W", "1a", 0.2809, 0.8133, 0.6654], ["W", "1a", 0.4516, 0.2728, 0.3359], ["W", "1a", 0.4555, 0.2677, 0.168], ["W", "1a", 0.5286, 0.6804, 0.8344], ["W", "1a", 0.5324, 0.6963, 0.6669], ["W", "1a", 0.702, 0.1498, 0.3325], ["W", "1a", 0.7084, 0.1484, 0.1647], ["W", "1a", 0.8187, 0.523, 0.3351], ["W", "1a", 0.8298, 0.5177, 0.1676], ["C", "1a", 0.3322, 0.6473, 0.7506], ["C", "1a", 0.6682, 0.3222, 0.2506], ["Cl", "1a", 0.0086, 0.7631, 0.408], ["Cl", "1a", 0.0221, 0.7544, 0.0964], ["Cl", "1a", 0.0518, 0.7744, 0.7496], ["Cl", "1a", 0.0603, 0.5797, 0.2549], ["Cl", "1a", 0.0869, 0.5975, 0.5784], ["Cl", "1a", 0.0889, 0.596, 0.9221], ["Cl", "1a", 0.195, 0.2444, 0.7488], ["Cl", "1a", 0.2111, 0.2239, 0.41], ["Cl", "1a", 0.2139, 0.2192, 0.0943], ["Cl", "1a", 0.2275, 0.9965, 0.907], ["Cl", "1a", 0.2301, 0.0036, 0.5913], ["Cl", "1a", 0.2621, 0.0436, 0.2507], ["Cl", "1a", 0.3734, 0.4658, 0.5802], ["Cl", "1a", 0.3742, 0.4537, 0.9223], ["Cl", "1a", 0.3935, 0.4484, 0.2501], ["Cl", "1a", 0.4568, 0.0463, 0.7521], ["Cl", "1a", 0.4747, 0.0795, 0.4217], ["Cl", "1a", 0.4755, 0.0778, 0.0776], ["Cl", "1a", 0.5069, 0.872, 0.9212], ["Cl", "1a", 0.5115, 0.8848, 0.5786], ["Cl", "1a", 0.5289, 0.913, 0.2483], ["Cl", "1a", 0.5915, 0.5124, 0.7472], ["Cl", "1a", 0.6101, 0.5043, 0.4237], ["Cl", "1a", 0.6161, 0.4963, 0.0811], ["Cl", "1a", 0.7225, 0.914, 0.7542], ["Cl", "1a", 0.7503, 0.9583, 0.406], ["Cl", "1a", 0.7549, 0.9549, 0.0892], ["Cl", "1a", 0.767, 0.7251, 0.9072], ["Cl", "1a", 0.7723, 0.7473, 0.5949], ["Cl", "1a", 0.7901, 0.7129, 0.249], ["Cl", "1a", 0.8908, 0.3642, 0.4209], ["Cl", "1a", 0.9011, 0.3617, 0.0788], ["Cl", "1a", 0.9228, 0.3784, 0.7507], ["Cl", "1a", 0.9334, 0.1836, 0.251], ["Cl", "1a", 0.9661, 0.1953, 0.9092], ["Cl", "1a", 0.9658, 0.2019, 0.593]], "relaxed_in": "r²SCAN+U (U = 3 eV on W)", "starting_structure": "a calculated one from the Materials Project"}, "ground_state": {"method": "r²SCAN+U", "program": "dft", "energy_above_hull_meV_per_atom": 180, "magnetic_order": "ferrimagnetic", "kind_of_order_is_decided_in_this_method": false}, "notes_on_the_results": {"notes": ["By Löwdin's projections, Cl25's p orbital along the axis of Vzz holds 1.92 electrons, and the two across it 1.68 each on average; Cl30's p orbital along the axis of Vzz holds 1.92 electrons, and the two across it 1.68 each on average; Cl4's p orbital along the axis of Vzz holds 1.92 electrons, and the two across it 1.69 each on average. These counts move charge from anions to cations, so they compare only between sites with like neighbours, and to about 0.03 electron. In our tests such counts followed large changes of a gradient, but not always those of about 10%.", "We haven't compared a gradient at W1, W2, W3, W4, W5, W6, W7, W8, W9, W10, W11 and W12 with measurement, so the known error doesn't cover it.", "Where the asymmetry is near 1, Vzz's sign and axis say little.", "The remaining notes are on the crystal's structure and ground state.", "The crystal's relaxation began in space group P6_3/m with 52 atoms in the primitive cell, and didn't keep that symmetry.", "The lowest calculated mixture of competing phases rests on the fitted energy of W, with which that metal's compounds are usually off by 0.1 eV for each of its atoms, and seldom by over 0.3. Alloys and other metal-rich compounds of W are left out in r²SCAN+U, and one of them might lower the mixture.", "The magnetic order is undecided, since the lowest states are too close to rank with confidence. Its opposed W moments are equal, as in an antiferromagnet, and it counts as ferrimagnetic only because no symmetry relates their sites.", "The electrons with a U may settle in several states, and this is the lowest that a search found in this cell.", "A U works against bonds between atoms of Mo or W, and favours moments in their place. In this crystal, atoms of Mo or W have moments, and their polyhedra share edges or faces. Not all such neighbours really bond. But if these do, their moments, their couplings and the gap may be false, and a form with shorter bonds may be more stable."]}, "run_times": {"this_property": ["r²SCAN+U single point with electric field gradients (52 atoms, 32 k-points, spin-polarised): 6.0 min on 16 vCPUs (AMD EPYC).", "r²SCAN+U single point (52 atoms, 32 k-points, spin-polarised): 11 min on 16 vCPUs (AMD EPYC).", "Together these used 4.5 vCPU-hours."]}}